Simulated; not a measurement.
{"formula": "VWAs4", "space_group": "Cm", "property": "magnetocrystalline anisotropy and orbital moments", "method": {"name": "r²SCAN with spin–orbit coupling, in the projected form, by second variation, summed by tetrahedra", "program": "dft", "known_error": "On 20 ferromagnetic metals in our tests, given their measured structures and orders, it had the measured easy direction for 16 and the anisotropy constant within a factor of two for 10, but another order can reverse its sign. r²SCAN has no unique form for spins that can tilt. On 60 random magnets with small cells, in the DFT code but with smearing, older PAW data and coarser k-meshes, the spin–orbit part in its multicollinear form, which we trust less, differed from the projected form's by a median of 21%, and had the other sign for 6. In the projected form, second variation came within 10% of self-consistent runs for 56 of the 58 of those that had both."}, "notes": ["With so heavy an element, second variation can be a third off a self-consistent result.", "The anisotropy is for 0 K, and includes the dipolar energy. We haven't tested the orbital moments against measurements.", "An element's sites are numbered as they come in the structure.", "The remaining notes are on the crystal's structure and ground state.", "r²SCAN can give a metal moments that are too large, or that the real one lacks, and can choose the wrong order."], "structure": {"cell": {"a": 9.1, "b": 3.322, "c": 7.589, "beta": 119.79}, "sites": [["V", "2a", 0, 0, 0], ["W", "2a", 0.3124, 0, 0.3978], ["As", "2a", 0.0139, 0, 0.6723], ["As", "2a", 0.3042, 0, 0.7362], ["As", "2a", 0.5589, 0, 0.3007], ["As", "2a", 0.7516, 0, 0.0934]], "relaxed_in": "r²SCAN", "starting_structure": "a calculated one from the Open Quantum Materials Database"}, "values": {"anisotropy_constant_MJ_per_m3": 0.13, "anisotropy_energy_meV_per_magnetic_atom": 0.082, "easy_axis": "b", "hard_axis": "[4 0 −3]", "direction_is_clear_of_the_k_point_error": true, "spin_magnetisation_T": 0.08, "orbital_moments_μB": {"spins along b": {"V": -0.023, "W": -0.019}, "spins along [0.71 0 1]": {"V": -0.024, "W": -0.011}}}, "ground_state": {"method": "r²SCAN", "program": "dft", "energy_above_hull_meV_per_atom": 0, "magnetic_order": "ferromagnetic"}, "notes_on_the_results": {"notes": ["Spin–orbit coupling is added to the collinear state by second variation. In r²SCAN the spin moments within atomic spheres are V 0.67, W 0.12, As2 −0.03, As3 −0.04, As4 −0.06 μB.", "The easiest direction is b. Spins along [0.71 0 1] cost 0.082 meV per magnetic atom more, and along [4 0 −3], the hardest, 0.466. The barrier between the first two is K = 0.132 MJ/m³, to within about 0.044 from the k-points and how they are summed.", "In meV per magnetic atom, the energy along [0.71 0 1] less that along b is made of +0.062 from spin–orbit coupling in second variation with smearing, +0.019 from removing the smearing and +0.001 from the dipolar fields between the atoms (without a sample's shape). Half the change in each element's spin–orbit energy is V +0.007, W +0.070, As −0.004. That splits what two elements cause together equally between them, and would add up to the first part if second order were exact.", "Orbital moments are means over a site's atoms, projected on orthogonalised (Löwdin) atomic orbitals, in second variation, and positive where parallel to the atom's spin.", "The anisotropy field 2|K|/M would be 4.0 T and the hardness 4.92, but no field, magnetic hardness or energy product is given as a value where μ₀M is under 0.2 T.", "The dipolar part is summed over the spin density of the run without spin–orbit coupling. It leaves out each atom's field on itself, taking an atom to be all the points that lie nearest to it. With touching spheres as the atoms, it would be +0.002 meV per magnetic atom, in place of +0.001.", "In its projected form, r²SCAN sees the spin density only along the direction that is being tested, so a tilt of the spins away from that direction has no exchange field.", "The finest k-mesh has 10,800 points. The directions' energies are summed on it by tetrahedra, which have no smearing but converge more slowly with the k-mesh. The density, the spin and orbital moments and the elements' shares have a Gaussian smearing of 0.1 eV. The PAW data and the cutoff, of 429 eV, are the defaults of the DFT code."]}, "run_times": {"this_property": ["r²SCAN single point (6 atoms, 400 k-points, spin-polarised): 33 s on 4 vCPUs (Intel Xeon).", "NumPy and SciPy, dipolar sum over the spin density: 3 s on 4 vCPUs (Intel Xeon).", "r²SCAN single point with force-theorem magnetic anisotropy, continued from the converged state, 2 runs (6 atoms, 400 k-points, spin-polarised): 4.8 min (3,200-point k-mesh for the non-self-consistent bands) and 12 min (10,800-point k-mesh for the non-self-consistent bands) on 4 vCPUs (Intel Xeon).", "Together these used 70 vCPU-minutes."]}}